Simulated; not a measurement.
{"material": "amorphous SiO₂/largely crystalline HfO₂ with an oxide layer of 50% Lu and 50% Yb", "family": "dipole layers between amorphous silica and largely crystalline hafnia", "design": {"dopant": "Lu", "codopant": "Yb", "share": 50}, "added_cations_1e14_per_cm2": {"Lu": 3.63, "Yb": 3.63}, "method": "Learned potentials made this structure. NEP89 quenched the two films, and PET-MAD relaxed them, and then, with every mass set to 25 u, melted the middle of the stack at 5000 K, held it at 3200 K for 4.5 ps, cooled it to 1400 K in 9 ps and then to 100 K, and relaxed it. r²SCAN in VASP at 420 eV (PAW, Γ point, dipole correction) then relaxed it for up to 12 steps, towards 0.12 eV/Å. Atoms tagged 0 stayed where the potentials put them, and those tagged 2 moved as one body. A threshold shift is the vacuum step of a blank, which is the same stack with a layer of HfO₂, less this stack's. The learned potential is poor for open 4f shells, so it melted Lu in place of Yb, and only the DFT relaxation tells the two apart. There Yb is trivalent, with its 4f electrons held in the core, so their levels are left out of the gap. Our DFT code has no PAW file of Eu, Gd or Yb with 4f in the core, so VASP calculated these cells. The undoped ones are our DFT code's.", "check_against_measurements": "This method missed its check: for six elements, differences between mean shifts were 0.32 V off, where 0.25 was allowed and predicting no change gives 0.44. That supports a large change's direction, and not its size. The other quantities are unchecked. No measured shift was compared for Lu. No measured shift was compared for Yb.", "limits": "There is no silicon channel, gate metal or fixed charge, and the layer was put at the interface by hand. The potentials have no explicit long-range electrostatics. PET-MAD's energies favour large dipoles more than r²SCAN's do, so it probably exaggerates differences between layers. The slab's free faces can set its gap. The melt's height is fixed by an assumed volume for each oxide, which the added thickness mostly repeats.", "note": "This is one small glass. Its step scatters from glass to glass by 0.6 to 1.2 V, depending on the layer, so only the mean of many is a prediction. A state's shares are of its weight inside VASP's PAW spheres, and another division would give other shares.", "zero_of_the_shifts": "The blank only adds HfO₂ to HfO₂, which should shift nothing, yet its vacuum step lies 0.26 ± 0.05 V from that of the stack with no layer, for an unknown cause. So the zero of these shifts is unsure by about that much, and those from the blank were mostly more negative than the measured ones.", "threshold_shift_of_all_cells_V": {"mean": -0.288, "standard_error": 0.083, "cells": 128, "mean_from_the_stack_with_no_layer": -0.023}, "r2SCAN": {"vacuum_step_hafnia_less_silica_eV": -0.423, "slab_gap_eV": 4.086, "highest_filled_state_shares": {"O": 0.92, "Si": 0.0, "Hf": 0.05, "Lu": 0.0, "Yb": 0.03}, "lowest_empty_state_shares": {"O": 0.28, "Si": 0.03, "Hf": 0.14, "Lu": 0.4, "Yb": 0.15}, "threshold_shift_V": -1.431, "largest_force_left_eV_per_angstrom": 1.014, "dopants": {"Lu": {"effective_coordination_number": 4.78, "oxygen_bond_angstrom": 2.146, "share_of_its_oxygens_on_Si": 0.69, "share_of_its_oxygens_on_Hf": 0.38}, "Yb": {"effective_coordination_number": 5.73, "oxygen_bond_angstrom": 2.225, "share_of_its_oxygens_on_Si": 0.18, "share_of_its_oxygens_on_Hf": 0.91}}, "Si_O_Si_bridges": 41, "oxygens_on_one_Si": 14, "O_O_bonds": 0}, "structure_from_the_learned_potentials": {"cell_angstrom": [10.5, 10.5, 29.0], "elements": "O O O O O O O O O O Si O O Si O Si O Si Si Si O O Si O Si Si O O O O O O O O O Si Si Si Si O O O O Si Si Si Si O O O O O O Si O Si Si Si O Si Si O O O Si O O O O O O O Hf O O Hf O O O Hf Hf O Hf O Hf Hf Hf Hf O Hf O O Hf O O O Hf Hf Hf O O O O O O O O O O O O Hf Hf O Hf Hf O O O Hf O O Hf O O O O O Hf O O O O O O Hf O O Hf O O O O Hf Lu Yb O O O O Yb Lu Yb O O Yb O O Lu O O Lu O O", "tags": "00000010100110011001011100111000000101111111001101010010101110101011111111121122221111221121212211222221111222121122121111112121212212212211222211111111111111111111", "positions_angstrom": [[5.554, 1.892, 6.133], [6.562, 4.452, 5.625], [10.26, 9.547, 7.57], [0.335, 1.472, 8.689], [4.855, 10.169, 7.497], [3.696, 0.195, 5.157], [6.828, 2.549, 14.496], [0.95, 10.071, 5.243], [10.478, 9.937, 14.776], [6.982, 8.707, 7.598], [5.445, 3.518, 6.427], [6.678, 7.661, 11.57], [3.848, 2.763, 11.972], [2.313, 3.588, 6.061], [0.058, 5.784, 7.836], [3.587, 7.174, 9.479], [9.367, 4.182, 11.768], [0.138, 5.9, 6.221], [1.889, 1.726, 8.293], [1.027, 8.708, 15.07], [4.656, 7.613, 8.402], [2.562, 6.088, 8.851], [5.757, 6.289, 11.367], [8.086, 3.721, 9.445], [2.177, 0.62, 5.617], [10.296, 10.442, 8.899], [6.362, 5.57, 10.046], [2.163, 0.691, 12.234], [9.057, 1.715, 11.252], [8.821, 9.131, 5.54], [3.919, 3.954, 5.969], [5.776, 3.847, 8.017], [0.394, 7.495, 5.872], [2.238, 0.575, 7.225], [6.264, 9.827, 5.357], [5.983, 9.148, 11.451], [7.304, 8.705, 5.985], [2.6, 1.987, 11.392], [0.964, 5.96, 9.123], [0.384, 7.526, 14.05], [8.79, 10.328, 9.573], [4.242, 6.703, 10.874], [2.772, 8.543, 9.725], [0.468, 4.35, 11.592], [7.601, 5.665, 6.067], [6.919, 4.729, 8.821], [8.549, 0.145, 11.147], [4.906, 9.173, 12.617], [7.612, 5.646, 7.689], [0.435, 7.314, 9.849], [9.173, 5.46, 5.62], [1.57, 8.174, 11.981], [2.057, 3.175, 7.608], [10.387, 9.056, 6.028], [0.71, 9.927, 10.118], [5.102, 0.3, 6.013], [8.34, 3.036, 14.964], [5.566, 8.991, 8.363], [0.762, 4.682, 10.058], [1.35, 8.513, 10.449], [8.3, 3.205, 10.981], [7.103, 7.134, 5.53], [8.77, 4.564, 15.101], [1.957, 2.213, 5.194], [1.595, 6.965, 13.046], [1.336, 4.87, 5.711], [5.622, 9.451, 9.905], [8.218, 2.334, 16.471], [6.883, 3.012, 11.612], [1.09, 5.509, 12.545], [2.65, 1.773, 9.746], [7.094, 10.305, 11.765], [4.753, 2.91, 18.384], [10.017, 1.86, 18.367], [8.338, 7.054, 20.254], [1.278, 7.229, 22.311], [6.544, 7.261, 18.211], [8.349, 4.618, 19.89], [8.277, 5.864, 23.787], [10.028, 4.564, 23.416], [4.78, 1.98, 22.314], [4.78, 5.861, 23.783], [9.993, 5.72, 19.665], [8.23, 1.683, 20.22], [1.269, 3.023, 18.466], [9.949, 0.355, 19.709], [6.526, 9.813, 23.413], [6.53, 4.568, 23.414], [6.168, 9.838, 17.639], [6.485, 0.277, 19.677], [6.526, 8.34, 22.021], [1.22, 7.052, 20.119], [1.277, 1.978, 22.315], [9.919, 7.104, 18.141], [1.276, 8.669, 23.836], [8.276, 0.611, 23.79], [4.751, 8.249, 18.045], [6.37, 0.964, 16.182], [10.026, 9.815, 23.414], [3.028, 3.09, 22.029], [10.028, 3.09, 22.028], [8.274, 8.67, 23.833], [4.781, 3.42, 23.84], [1.232, 9.714, 19.893], [10.213, 9.802, 17.783], [4.759, 6.665, 20.111], [6.154, 4.319, 18.597], [4.774, 0.611, 23.786], [10.028, 8.34, 22.024], [3.028, 8.342, 22.024], [1.314, 2.035, 16.411], [8.277, 7.228, 22.309], [2.87, 5.777, 19.713], [2.981, 1.7, 18.321], [4.777, 7.229, 22.309], [3.029, 4.564, 23.416], [1.283, 1.762, 20.167], [1.278, 5.86, 23.784], [5.682, 5.442, 12.691], [6.712, 5.934, 19.722], [8.214, 9.755, 19.493], [1.188, 4.513, 19.907], [1.205, 8.329, 18.37], [2.949, 7.15, 18.258], [8.278, 3.421, 23.84], [4.886, 0.022, 15.168], [10.025, 5.812, 21.828], [1.066, 7.789, 16.364], [8.278, 1.978, 22.316], [4.778, 1.763, 20.15], [1.277, 3.418, 23.843], [3.02, 0.562, 21.829], [4.718, 2.257, 16.486], [3.028, 5.813, 21.829], [10.023, 0.562, 21.83], [2.996, 0.276, 19.735], [4.777, 8.669, 23.837], [6.525, 0.563, 21.829], [4.161, 8.693, 14.424], [2.909, 9.673, 17.837], [1.274, 0.61, 23.788], [6.529, 5.813, 21.826], [6.53, 3.091, 22.026], [3.026, 9.816, 23.414], [8.613, 8.976, 14.17], [9.926, 6.016, 16.162], [2.949, 7.073, 13.869], [10.21, 4.473, 17.829], [9.537, 2.097, 14.322], [8.597, 7.572, 15.688], [8.16, 8.608, 17.578], [0.227, 1.065, 12.896], [3.067, 0.815, 16.321], [2.395, 9.567, 14.901], [6.518, 1.685, 18.208], [8.193, 3.079, 18.534], [1.171, 2.9, 11.844], [4.783, 7.922, 16.085], [9.958, 0.997, 16.335], [9.484, 9.925, 12.268], [7.97, 10.251, 15.675], [5.51, 3.414, 12.991], [3.208, 4.239, 18.442], [4.735, 9.617, 19.773]]}, "structure_after_r2SCAN": {"cell_angstrom": [10.5, 10.5, 29.0], "elements": "O O O O O O O O O O Si O O Si O Si O Si Si Si O O Si O Si Si O O O O O O O O O Si Si Si Si O O O O Si Si Si Si O O O O O O Si O Si Si Si O Si Si O O O Si O O O O O O O Hf O O Hf O O O Hf Hf O Hf O Hf Hf Hf Hf O Hf O O Hf O O O Hf Hf Hf O O O O O O O O O O O O Hf Hf O Hf Hf O O O Hf O O Hf O O O O O Hf O O O O O O Hf O O Hf O O O O Hf Lu Yb O O O O Yb Lu Yb O O Yb O O Lu O O Lu O O", "tags": "00000010100110011001011100111000000101111111001101010010101110101011111111121122221111221121212211222221111222121122121111112121212212212211222211111111111111111111", "positions_angstrom": [[5.554, 1.892, 6.133], [6.562, 4.452, 5.625], [10.26, 9.547, 7.57], [0.335, 1.472, 8.689], [4.855, 10.169, 7.497], [3.696, 0.195, 5.157], [6.669, 2.692, 14.562], [0.95, 10.071, 5.243], [10.318, 10.035, 14.841], [6.982, 8.707, 7.598], [5.445, 3.518, 6.427], [6.639, 7.66, 11.504], [3.903, 2.636, 11.918], [2.313, 3.588, 6.061], [0.058, 5.784, 7.836], [3.572, 7.186, 9.468], [9.454, 4.229, 11.776], [0.138, 5.9, 6.221], [1.889, 1.726, 8.293], [0.879, 8.805, 15.102], [4.656, 7.613, 8.402], [2.555, 6.117, 8.812], [5.714, 6.294, 11.349], [8.09, 3.751, 9.468], [2.177, 0.62, 5.617], [10.296, 10.442, 8.899], [6.306, 5.544, 10.039], [2.078, 0.654, 12.221], [9.121, 1.753, 11.232], [8.821, 9.131, 5.54], [3.919, 3.954, 5.969], [5.776, 3.847, 8.017], [0.394, 7.495, 5.872], [2.238, 0.575, 7.225], [6.264, 9.827, 5.357], [5.996, 9.169, 11.449], [7.304, 8.705, 5.985], [2.595, 1.926, 11.384], [0.969, 5.968, 9.119], [0.374, 7.576, 14.075], [8.796, 10.329, 9.59], [4.195, 6.699, 10.87], [2.775, 8.561, 9.733], [0.559, 4.384, 11.62], [7.601, 5.665, 6.067], [6.919, 4.729, 8.821], [8.596, 0.186, 11.161], [4.982, 9.228, 12.68], [7.612, 5.646, 7.689], [0.442, 7.322, 9.841], [9.173, 5.46, 5.62], [1.54, 8.195, 11.99], [2.057, 3.175, 7.608], [10.387, 9.056, 6.028], [0.709, 9.927, 10.11], [5.102, 0.3, 6.013], [8.206, 3.173, 14.973], [5.566, 8.991, 8.363], [0.821, 4.703, 10.078], [1.35, 8.521, 10.454], [8.383, 3.253, 10.997], [7.103, 7.134, 5.53], [8.633, 4.711, 15.062], [1.957, 2.213, 5.194], [1.605, 7.024, 13.091], [1.336, 4.87, 5.711], [5.623, 9.481, 9.902], [8.085, 2.519, 16.497], [7.009, 3.092, 11.734], [1.18, 5.536, 12.59], [2.651, 1.736, 9.737], [7.14, 10.3, 11.762], [4.545, 3.076, 18.402], [9.838, 2.041, 18.391], [8.117, 7.232, 20.277], [1.05, 7.386, 22.325], [6.341, 7.447, 18.245], [8.134, 4.817, 19.868], [8.05, 6.021, 23.8], [9.8, 4.721, 23.429], [4.552, 2.137, 22.328], [4.552, 6.018, 23.797], [9.775, 5.908, 19.687], [8.019, 1.87, 20.243], [1.07, 3.215, 18.532], [9.734, 0.537, 19.727], [6.298, 9.97, 23.427], [6.303, 4.725, 23.428], [5.944, 10.041, 17.673], [6.277, 0.466, 19.688], [6.298, 8.497, 22.035], [1.001, 7.23, 20.135], [1.049, 2.135, 22.329], [9.683, 7.3, 18.169], [1.049, 8.826, 23.85], [8.048, 0.768, 23.804], [4.564, 8.438, 18.092], [6.211, 1.155, 16.227], [9.798, 9.972, 23.428], [2.801, 3.247, 22.043], [9.8, 3.247, 22.041], [8.047, 8.827, 23.847], [4.553, 3.578, 23.854], [1.016, 9.903, 19.925], [10.011, 9.979, 17.823], [4.537, 6.849, 20.139], [5.899, 4.504, 18.66], [4.546, 0.768, 23.8], [9.8, 8.497, 22.038], [2.8, 8.498, 22.038], [1.125, 2.144, 16.356], [8.049, 7.385, 22.322], [2.657, 5.963, 19.738], [2.758, 1.885, 18.34], [4.549, 7.386, 22.323], [2.801, 4.721, 23.43], [1.077, 1.949, 20.201], [1.051, 6.017, 23.798], [5.637, 5.47, 12.691], [6.493, 6.119, 19.744], [7.991, 9.971, 19.484], [0.968, 4.696, 19.943], [0.997, 8.516, 18.41], [2.751, 7.343, 18.303], [8.051, 3.578, 23.854], [4.719, 0.224, 15.167], [9.797, 5.969, 21.842], [0.875, 7.914, 16.419], [8.05, 2.135, 22.329], [4.556, 1.94, 20.166], [1.049, 3.575, 23.857], [2.792, 0.72, 21.843], [4.53, 2.43, 16.524], [2.8, 5.97, 21.843], [9.796, 0.719, 21.844], [2.782, 0.459, 19.762], [4.55, 8.826, 23.851], [6.297, 0.72, 21.843], [4.073, 8.871, 14.461], [2.687, 9.856, 17.883], [1.047, 0.767, 23.802], [6.302, 5.97, 21.84], [6.303, 3.248, 22.04], [2.798, 9.973, 23.428], [8.41, 9.218, 14.206], [9.687, 6.192, 16.208], [2.965, 7.211, 13.893], [10.033, 4.668, 17.849], [9.358, 2.187, 14.32], [8.514, 7.812, 15.681], [7.939, 8.818, 17.585], [0.204, 1.163, 12.995], [2.886, 0.968, 16.349], [2.251, 9.662, 14.938], [6.326, 1.895, 18.229], [7.989, 3.261, 18.545], [1.242, 2.928, 11.879], [4.628, 8.123, 16.135], [9.789, 1.148, 16.375], [9.512, 10.02, 12.328], [7.774, 10.443, 15.728], [5.466, 3.449, 12.944], [2.984, 4.413, 18.49], [4.52, 9.807, 19.796]]}, "run_times": ["melt and quench of 2 cells with the learned potential PET-MAD, 64 runs (164 atoms): 2,031 to 5,452 s each on 4 vCPUs (AMD EPYC, Intel Xeon).", "r²SCAN relaxation in VASP, 128 runs (164 atoms): 2,058 to 8,592 s each on 16 vCPUs (AMD EPYC, Intel Xeon).", "HSE06 single point in VASP, 4 runs (164 atoms): 1,301 to 2,022 s each on 16 vCPUs (AMD EPYC, Intel Xeon)."]}